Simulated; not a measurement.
{"formula": "SiP2", "space_group": "Pnma", "property": "surface energy and band edges", "of": {"face": "(0 0 1)", "termination": "P, with 2 P at 0.89 Å beneath it as cut"}, "method": {"name": "r²SCAN+rVV10 on a slab, with HSE06 for the band edges that are marked so", "program": "dft", "known_error": "In our tests on ten faces, ionisation energies were on average 0.4 eV off in HSE06 and 0.8 in r²SCAN, and up to 1.1 and 1.7 too low (MgO), and seven faces' affinities 0.3 and 0.4 eV off on average, and up to 0.9 and 1.2; the surface energy is untested."}, "notes": ["Layers, chains or molecules can stay where the learned potential left them, with forces under the limit, so the outer atoms' moves are unsure.", "The cut breaks no bond between nearest neighbours.", "The slab is bare and stoichiometric. A learned potential (PET-OMat) chose its cut and starting positions, from which r²SCAN+rVV10 relaxed it, with its middle held. A reconstruction may have been missed.", "The remaining notes are on the crystal's structure and ground state.", "The gap in r²SCAN+rVV10 is typically 20 to 30% too narrow, by our tests."], "values": {"surface_energy_J_per_m2": 0.17, "cleavage_energy_meV_per_A2": 21.3, "ionisation_energy_eV": 5.79, "electron_affinity_eV": 4.28, "ionisation_energy_hse06_eV": 6.05, "electron_affinity_hse06_eV": 4.04, "gap_at_face_eV": 1.51, "tensile_surface_stress_averaged_over_directions_N_per_m": -0.1, "outer_atoms_move_out_from_slab_middle_A": {"P": -0.02}}, "structure": {"cell": {"a": 10.166, "b": 3.435, "c": 14.132}, "sites": [["Si", "4c", 0.1234, 0.25, 0.1557], ["Si", "4c", 0.1603, 0.25, 0.7692], ["P", "4c", 0.0062, 0.25, 0.884], ["P", "4c", 0.0903, 0.25, 0.6125], ["P", "4c", 0.2051, 0.25, 0.3041], ["P", "4c", 0.2935, 0.25, 0.0514]], "relaxed_in": "r²SCAN+rVV10", "starting_structure": "a calculated one from the Materials Cloud three-dimensional crystals database, as copied in the data set Massive Atomic Diversity", "slab": {"atoms": 48, "thickness_A": 28.3, "surface_cell": {"a": 3.44, "b": 10.17, "gamma": 90.0}}}, "ground_state": {"method": "r²SCAN+rVV10", "program": "dft", "energy_above_hull_meV_per_atom": 18, "magnetic_order": "none"}, "notes_on_the_results": {"notes": ["The remaining notes are on the crystal's structure and ground state.", "The crystal lies 18 meV per atom above another structure of this formula, a measured one (COD 8104412) in space group Pa-3, whose strongest bonds, judged by their lengths, form a three-dimensional network."]}, "run_times": {"this_property": ["The learned potential PET-OMat, first guess at the structure, which DFT may not use (24 atoms): 13 s on 4 vCPUs (AMD EPYC).", "The learned potential PET-OMat, screening and relaxations of candidate slabs, 2 runs: 4.0 min (at most 200 atoms, 1 face) and 9.2 min (at most 128 atoms, 13 faces) on 16 vCPUs.", "r²SCAN+rVV10 relaxation in a fixed cell, 2 runs (10 k-points, cell with vacuum): 9 s (24 atoms, 5 steps) and 19 s (48 atoms, 4 steps) on 16 vCPUs (AMD EPYC).", "r²SCAN+rVV10 single point, 3 runs (24 atoms): from 8 s (24 k-points) to 14 s (8 k-points, cell with vacuum) on 4 vCPUs (AMD EPYC), summing to 32 s.", "r²SCAN+rVV10 single point (48 atoms, 12 k-points, cell with vacuum): 13 s on 16 vCPUs (AMD EPYC).", "r²SCAN+rVV10 single point with band energies (48 atoms, 12 k-points, bands at 23 k-points, cell with vacuum): 24 s on 16 vCPUs (AMD EPYC).", "r²SCAN+rVV10 single point with band energies, 2 runs (24 atoms, bands at 1 k-point): 6 s (12 k-points) and 8 s (24 k-points) on 4 vCPUs (AMD EPYC).", "HSE06 single point with band energies (24 atoms, 24 k-points, bands at 3 k-points): 17 s on 32 vCPUs (AMD EPYC).", "HSE06 single point (24 atoms, 8 k-points, cell with vacuum): 19 s on 16 vCPUs (Intel Xeon).", "Together these used 4.1 vCPU-hours."]}}